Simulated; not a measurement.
{"formula": "YTiO3", "space_group": "Pnma", "property": "relaxed structure and ground state", "method": {"name": "BEEF-vdW", "program": "VASP 6.6.1", "in_general": "The crystal is relaxed with density functional theory in VASP, a plane-wave PAW code, using BEEF-vdW, a nonlocal van der Waals functional that was trained on molecules, solids and surfaces, with spin. DFT starts from a learned potential's guess (PET-MAD or PET-OMat) where that lies near the starting structure, and from the starting structure too where the guess goes far. A few collinear magnetic orders are tried wherever a moment survives, and the relaxation keeps the starting symmetry unless such an order lowers it. All this is at 0 K, for perfectly ordered crystals, without zero-point energy, spin–orbit coupling or a Hubbard U. VASP gives the energies, forces and stresses, and our own optimiser moves the atoms and the cell, with the stress corrected for the finite cutoff.", "caveats": ["The ground state's runs didn't search the filling of the open d or f shell, so a state of lower energy, perhaps with a gap, may have been missed."]}, "values": {"volume_Å3_per_atom": 11.81, "density_g_per_cm3": 5.2, "formation_energy_eV_per_atom": -3.242, "band_gap_eV": 0.0, "magnetic_order": "ferromagnetic", "net_spin_moment_μB_per_formula_unit": 1.0, "largest_atomic_spin_moment_μB": 0.66}, "structure": {"cell": {"a": 5.728, "b": 7.706, "c": 5.352}, "sites": [["Y", "4c", 0.071, 0.25, 0.477], ["Ti", "4a", 0, 0, 0], ["O", "4c", 0.4536, 0.25, 0.6223], ["O", "8d", 0.1961, 0.5583, 0.6903]], "relaxed_in": "BEEF-vdW", "starting_structure": "a measured one from the Crystallography Open Database", "before_relaxation": {"space_group": "Pnma", "cell": {"a": 5.689, "b": 7.609, "c": 5.335}, "sites": [["Y", "4c", 0.0734, 0.25, 0.4789], ["Ti", "4a", 0, 0, 0], ["O", "4c", 0.4575, 0.25, 0.6209], ["O", "8d", 0.1906, 0.5582, 0.6903]]}}, "measured": ["Measured at 293 K: a = 5.689 Å, b = 7.609 Å and c = 5.335 Å (Hester et al., Acta Crystallographica B, 1997; COD 2101923). The relaxed volume is 2.3% larger. In the measured cell, the relaxed fractional coordinates put every atom within 0.04 Å of its measured place."], "notes_on_the_results": {"notes": ["Relaxed YTiO₃: space group Pnma, 20 atoms in the primitive cell, 11.81 Å³ per atom, 5.20 g/cm³", "Neighbours: Y has 8 O at 2.25 to 2.73 Å [1 more O at 3.28 Å]. Ti has 6 O (4 at 2.05 and 2 at 2.07 Å) [TiO₆ octahedron, angles 86 to 94°]. O1 has 2 Ti at 2.05 Å and 2 Y at 2.25 and 2.33 Å. O2 has 2 Ti at 2.05 and 2.07 Å (144° apart) and 3 Y (1 at 2.31, 1 at 2.51 and 1 at 2.73 Å). The shortest Y–Ti distance is 3.12 Å, Y–Y 3.76 Å and Ti–Ti 3.85 Å.", "Formation energy: −3.242 eV per atom, from hcp Y (space group P6_3/mmc), hcp Ti (space group P6_3/mmc) and O₂ molecules.", "Magnetism: ferromagnetic, with a net moment of 1.00 μB per formula unit (μ₀M = 0.197 T). The pairs that O bridges at over 140° are Ti–O–Ti at 3.92 Å (144°). The moments within atomic spheres, whose radii are about 0.4 of each atom's shortest bond and so grow with it, are Ti 0.66 μB.", "This is the lowest state found from 18 collinear starts. On the structure relaxed from parallel spins, rougher runs with fewer k-points give the states these energies in meV per Ti, by the share of Ti–Ti pairs that are opposed: parallel, 0; half at 3.85 Å, none at 3.92 Å and none at 5.35 Å, +6.4; all at 3.85 Å, none at 3.92 Å and none at 5.35 Å, +18.3; none at 3.85 Å, 1/4 at 3.92 Å and half at 5.35 Å, +18.4; half at 3.85 Å, all at 3.92 Å and none at 5.35 Å (0.4 μB on Ti), +72. With each relaxed and with the full k-points, the best other state of short period lies 17.5 meV per Ti higher. An order that turns over less often, as with two layers up and two down, or unevenly, as with one spin in four, lies closer to parallel spins, at +7.0 meV per Ti with the full k-points, but isn't counted as the best other state. The list leaves out further states, from +32 up.", "Band gap (BEEF-vdW): none, as the valence and conduction bands overlap, by at least 0.30 eV. The density of states at the Fermi level, averaged over about 0.1 eV, is 0.27 per eV per atom. Its spin polarisation is 100%, in favour of the majority spin. It is a half-metal: the minority spin has a gap of 3.99 eV, with the Fermi level 3.64 eV above the gap's lower edge."]}, "run_times": {"this_calculation": ["VASP, BEEF-vdW single point, 24 runs: from 35 s (20 atoms, 72 k-points, light settings) to 69 min (80 atoms, 16 k-points, spin-polarised, light settings) on 32 vCPUs, summing to 4.2 h.", "The learned potential PET-OMat, finite-difference Hessian to precondition DFT's relaxation, 4 runs: from 10 s (20 atoms) to 11 s (40 atoms) on 4 vCPUs (AMD EPYC), summing to 42 s.", "VASP, BEEF-vdW relaxation, 4 runs (spin-polarised): from 9.6 min (20 atoms, 90 k-points, 4 steps) to 93 min (40 atoms, 50 k-points, 5 steps) on 32 vCPUs, summing to 3.2 h.", "VASP, BEEF-vdW single point with band energies (20 atoms, 200 k-points, bands at 455 k-points, spin-polarised): 36 min on 32 vCPUs (Intel Xeon).", "Together these used 257 vCPU-hours."]}}